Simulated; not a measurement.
{"formula": "ThCo2SiC", "space_group": "Cmcm", "property": "Bader charges", "method": {"name": "r²SCAN, with Bader's analysis of the density", "program": "our DFT code", "known_error": "In our tests on over 100 crystals, our DFT code's and VASP's mean charges of an element differed by 0.01 e in the median, and by about 0.3 e at most, in perchlorates, where our DFT code's match a calculation with all the electrons."}, "notes": ["A Bader charge is not an oxidation state: in a salt it's usually smaller, and in an alloy it also counts how the atoms share the space.", "Our own script averages the atoms' charges, and gives any maximum of the density on a bond between two like atoms of a non-metal or metalloid to those atoms.", "Electrons between the atoms, as in an electride, count as an atom's unless the density has a maximum there.", "The values leave out spin–orbit coupling.", "The remaining notes are on the crystal's structure and ground state.", "r²SCAN puts the magnetic metals Cr, Fe and Co too low in energy beside many of their compounds, so one that has been made can seem unstable, most of all where that element is among its competing phases.", "r²SCAN can give a metal moments that are too large, or that the real one lacks, and can choose the wrong order."], "values": {"mean_charges_e": {"Th": 1.97, "Co": -0.14, "Si": -0.3, "C": -1.4}, "mean_basin_volumes_Å3": {"Th": 19.0, "Co": 12.3, "Si": 15.0, "C": 11.6}}, "structure": {"cell": {"a": 3.869, "b": 10.764, "c": 6.741}, "sites": [["Th", "4c", 0, 0.4419, 0.25], ["Co", "8f", 0, 0.1644, 0.0573], ["Si", "4c", 0, 0.7229, 0.25], ["C", "4a", 0, 0, 0]], "relaxed_in": "r²SCAN", "starting_structure": "a calculated one from the Alexandria database"}, "ground_state": {"method": "r²SCAN", "program": "our DFT code", "energy_above_hull_meV_per_atom": 43, "magnetic_order": "antiferromagnetic"}, "run_times": {"this_property": ["Our DFT code, r²SCAN single point with Bader charges (20 atoms, 336 k-points, spin-polarised): 73 s on 16 vCPUs (Intel Xeon)."]}}